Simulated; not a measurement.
{"formula": "TlVO3", "space_group": "Pbcm", "property": "band gap", "method": {"name": "HSE06, without phonons or spin–orbit coupling, but for the values that name the coupling", "program": "dft"}, "notes": ["HSE06's band edges were sought on its k-mesh, at points where the ground state's bands lie at or near their edges, and where its own levels pointed to a narrower gap. So a place that symmetry doesn't fix is usually taken from those bands, and is only rough.", "The change that spin–orbit coupling makes to the gap is from HSE06 made self-consistent with it.", "Coordinates of k are in the reciprocal axes of the conventional cell."], "values": {"band_gap_eV": 4.03, "gap_type": "indirect", "valence_top_at": "near k = (0, 0, 0.33)", "conduction_bottom_at": "near k = (0.33, 0, 0)", "least_direct_gap_eV": 4.08, "least_direct_gap_at": "near k = (0, 0.17, 0)", "band_gap_with_spin_orbit_eV": 3.99, "least_direct_gap_with_spin_orbit_eV": 4.06}, "structure": {"cell": {"a": 5.226, "b": 11.092, "c": 5.749}, "sites": [["Tl", "4d", 0.0662, 0.0968, 0.25], ["V", "4d", 0.4658, 0.8342, 0.25], ["O", "4c", 0.4255, 0.25, 0], ["O", "4d", 0.1507, 0.8445, 0.25], ["O", "4d", 0.4116, 0.4697, 0.25]], "relaxed_in": "r²SCAN", "starting_structure": "a calculated one from the Materials Project"}, "ground_state": {"method": "r²SCAN", "program": "dft", "energy_above_hull_meV_per_atom": 2, "band_gap_eV": 3.11, "band_gap_with_spin_orbit_eV": 3.07, "magnetic_order": "none"}, "notes_on_the_results": {"on_the_method": {"known_error": "In our tests on 35 oxides of early transition metals to which it gave over 4 eV, HSE06's gap was always wider than the measured one, mostly an edge of absorption, by 1.0 eV on average."}}, "run_times": {"this_property": ["HSE06 single point with band energies, 2 runs (20 atoms, 18 k-points): 17 s (bands at 2 k-points) and 23 s (bands at 10 k-points) on 16 vCPUs (AMD EPYC).", "HSE06+SOC single point with band energies (20 atoms, 18 k-points, bands at 2 k-points): 77 s on 32 vCPUs (AMD EPYC).", "Together these used 52 vCPU-minutes."]}}